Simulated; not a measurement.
{"formula": "GdVO4", "space_group": "I4_1/a", "property": "band gap", "method": {"name": "HSE06, without phonons or spin–orbit coupling", "program": "dft", "known_error": "In our tests on 35 oxides of early transition metals to which it gave over 4 eV, HSE06's gap was always wider than the measured one, mostly an edge of absorption, by 1.0 eV on average."}, "notes": ["HSE06 with spin–orbit coupling isn't set up here for magnets.", "Coordinates of k are in the reciprocal axes of the conventional cell.", "The remaining notes are on the crystal's structure and ground state.", "r²SCAN can choose the wrong magnetic order, or give one to a crystal that really has none."], "structure": {"origin_choice": 2, "cell": {"a": 5.071, "c": 11.372}, "sites": [["Gd", "4a", 0, 0.25, 0.125], ["V", "4b", 0, 0.25, 0.625], ["O", "16f", 0.1408, 0.0016, 0.2952]], "relaxed_in": "r²SCAN", "starting_structure": "a guess, made by putting other elements into a known structure and scaling its cell"}, "values": {"band_gap_eV": 4.46, "gap_type": "indirect, but nearly direct", "valence_top_at": "Γ", "conduction_bottom_at": "zone-boundary point k = (0, 0, 1)", "least_direct_gap_eV": 4.48, "least_direct_gap_at": "Γ", "band_gap_with_spin_orbit_eV": null}, "ground_state": {"method": "r²SCAN", "program": "dft", "energy_above_hull_meV_per_atom": 22, "band_gap_eV": 3.26, "magnetic_order": "antiferromagnetic"}, "notes_on_the_results": {"notes": ["The remaining notes are on the crystal's structure and ground state.", "The crystal's relaxation began in space group C2/c with 12 atoms in the primitive cell, and ended within 0.03 Å of the higher symmetry of space group I4_1/a.", "The crystal lies 22 meV per atom above another structure of this formula, a measured one (COD 1527824) in space group I4_1/amd."]}, "run_times": {"this_property": ["HSE06 single point with band energies (12 atoms, 32 k-points, bands at 1 k-point, spin-polarised): 40 s on 16 vCPUs (AMD EPYC)."]}}